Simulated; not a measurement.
{"series": "F in place of O, in a stack of monoclinic ZrO₂(010) between TiN(001) electrodes, by its depth", "what_changes": "its depth", "about": "These values are gathered from the members' own records, and the series may have further members that aren't given here. A pair of members is compared in the methods that have both. The methods disagree on it if two put it in opposite orders, each by more than any stated margin, and it's otherwise too close to tell if one is within that margin. Signs are counted likewise. A percentage is null where the mean size is within the margin. Agreement between methods doesn't show that they're right.", "quantities": [{"quantity": "the formation energy at the electrode's Fermi level, with atoms from their elements, in eV", "methods_and_checks": ["Plane-wave PAW DFT, with waves that fade out about a cutoff of 510 eV and end at 561, a shifted 2×2×1 k-mesh and 0.2 eV of Gaussian smearing, extrapolated to none. The meta-GGA r²SCAN relaxed all the atoms, and so did the screened hybrid HSE06 for a defect that was put over 3.5 Å into the oxide. The other values, with the meta-GGA LAK's and the GGA PBEsol's, are single points on r²SCAN's structures. Each functional's last run had a search for lower electronic states, and a free spin unless a note says otherwise. A hybrid gives the oxide the widest gap of these, and is the least suited to the metal. Against 10 measured barriers for electrons, in stacks with stoichiometric interfaces, HSE06 was 1.34 eV off on average (42% of their size), mostly too low. That failed our check, as it did no better between like cases than predicting no change. Against 8 measured barriers for electrons, in stacks with oxidised interfaces, HSE06 was 0.80 eV off on average (25% of their size), mostly too low. That failed our check, as it did no better between like cases than predicting no change. A defect's shift of the barrier had the measured sign in 9 of 9 cases in HSE06, as a median over sites, though 7 of those medians were under 0.1 eV. No formation energy or size of a shift was checked. The cell is neutral, so any charge on the defect comes from the electrodes, whose Fermi level sets it. Every value is for this cell's 9.2 × 10¹³ defects per cm², with no correction to a lone defect. Inside the oxide that density favours smaller charges, lowers a positive defect's levels and raises a negative one's. No value has vibrations or temperature. The electrode has drawn O outwards, so that the oxide's outer layers are rebuilt and have O vacancies of their own. This stack's scavenging energies on an inner site of N are for the electrode's middle plane. "], "members": [{"member": "2.0 Å from the electrode's outer plane at interface 1, where O124 had two Zr and one Ti", "note": "In LAK, r²SCAN and PBEsol the oxide's inner atoms hold a little charge at the Fermi level, in the tails of the electrode's states or in states of their own.", "HSE06": 0.61, "LAK": 0.57, "r²SCAN": 0.56, "PBEsol": 0.52}, {"member": "9.8 Å from the electrode's outer plane at interface 1, in the monoclinic ZrO₂, where O199 had three Zr", "note": "Its charge state is +1 in HSE06, LAK and r²SCAN. In HSE06 and r²SCAN the bonding also changed over 5 Å from the defect (O122–Zr134, N116–Zr134, Zr134–O137 and Zr134–O148), which is particular to this model, and the bands' shifts include that dipole. In LAK and r²SCAN the oxide's inner atoms hold a little charge at the Fermi level, in the tails of the electrode's states or in states of their own.", "HSE06": 0.55, "LAK": 0.46, "r²SCAN": 0.51}], "agreement": {"margin": 0.05, "all methods": {"on_each_member's_sign": {"agree": 2, "disagree": 0}, "on_each_pair's_order": {"agree": 0, "disagree": 0, "too_close_to_tell": 1}}, "LAK against HSE06": {"on_each_member's_sign": {"agree": 2, "disagree": 0}, "on_each_pair's_order": {"agree": 1, "disagree": 0}, "mean_difference": -0.065, "mean_absolute_difference_as_percent_of_the_mean_size": 11.2, "mean_absolute_difference_in_changes_between_members_as_percent_of_their_mean_size": 83.3}, "r²SCAN against HSE06": {"on_each_member's_sign": {"agree": 2, "disagree": 0}, "on_each_pair's_order": {"agree": 0, "disagree": 0, "too_close_to_tell": 1}, "mean_difference": -0.045, "mean_absolute_difference_as_percent_of_the_mean_size": 7.8, "mean_absolute_difference_in_changes_between_members_as_percent_of_their_mean_size": 16.7}}}]}